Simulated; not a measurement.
{"formula": "NiAlCrO4", "space_group": "P4_1", "property": "effective masses", "method": {"name": "r²SCAN+U without spin–orbit coupling or phonons, as the bare bands' conductivity masses, averaged over each edge's carriers at 300 K", "program": "The DFT code and BoltzTraP2 26.3.1"}, "notes": ["A carrier's mass is the harmonic mean over directions.", "The distance to the next band is the least at one k-point, among the states within 0.1 eV of the edge.", "A density-of-states mass is that of one band with both spins which would hold as many carriers.", "The moments are held in their order, which a real crystal may have lost at 300 K. Another order, even of nearly the same energy, can halve or double a heavy mass.", "These masses can depend strongly on the U, and with the same U two codes differed by a quarter in one of our tests. Real carriers in such a crystal may hop as small polarons, which are left out.", "Coordinates of k are in the reciprocal axes of the conventional cell.", "The remaining notes are on the crystal's structure and ground state.", "In our tests on oxides, the gap in r²SCAN with a U missed measured ones by 0.5 eV on average, and was about as often too wide as too narrow.", "r²SCAN+U can choose the wrong magnetic order, or give one to a crystal that really has none.", "With a U, an order of the d orbitals can distort a crystal far more than it really does."], "caution": "Some of these results are doubtful; see the notes after them.", "structure": {"cell": {"a": 5.771, "c": 8.297}, "sites": [["Ni", "4a", 0.2389, 0.2565, 0], ["Al", "4a", 0.2579, 0.5101, 0.3772], ["Cr", "4a", 0.0104, 0.7411, 0.1193], ["O", "4a", 0.0277, 0.2689, 0.3805], ["O", "4a", 0.035, 0.7528, 0.3581], ["O", "4a", 0.2487, 0.4871, 0.6084], ["O", "4a", 0.2729, 0.5197, 0.1481]], "relaxed_in": "r²SCAN+U (U = 2.4 eV on Ni and 1 eV on Cr)", "starting_structure": "a calculated one from the Open Quantum Materials Database"}, "values": {"electron_mass_mₑ": 10, "electron_masses_by_direction_mₑ": {"in the ab plane": 12, "along c": 8.4}, "electron_density_of_states_mass_mₑ": 7.8, "effective_density_of_conduction_states_at_300_K_per_cm3": 5.5e+20, "conduction_bottom_at": "M", "distance_to_the_next_conduction_band_of_its_spin_eV": 0.0, "distance_to_the_conduction_bottom_of_the_other_spin_eV": 1.27, "hole_mass_mₑ": 11, "hole_masses_by_direction_mₑ": {"in the ab plane": 24, "along c": 5.3}, "hole_density_of_states_mass_mₑ": 13, "effective_density_of_valence_states_at_300_K_per_cm3": 1.2e+21, "valence_top_at": "near k = (0.4, 0.13, 0)", "distance_to_the_next_valence_band_of_its_spin_eV": 0.0, "distance_to_the_valence_top_of_the_other_spin_eV": 0.71}, "ground_state": {"method": "r²SCAN+U", "program": "dft", "energy_above_hull_meV_per_atom": 35, "magnetic_order": "ferrimagnetic"}, "notes_on_the_results": {"notes": ["HSE06 puts the conduction bottom at Γ, so the electrons' masses may differ from these.", "HSE06 puts the valence top at X, so the holes' masses may differ from these.", "The remaining notes are on the crystal's structure and ground state.", "The crystal's relaxation began in space group P4_122 with 28 atoms in the primitive cell, and didn't keep that symmetry."], "on_the_method": {"known_error": "We have no test on magnets or on bands as narrow as its electrons' and holes', whose masses depend strongly on the functional and the U, and whose real carriers often hop as small polarons."}}, "run_times": {"this_property": ["r²SCAN+U single point with band energies, 8 runs (28 atoms, 150 k-points, spin-polarised): from 26 s (bands at 1 k-point) to 2.0 min (bands at 239 k-points) on 16 vCPUs (AMD EPYC), summing to 11 min.", "BoltzTraP2, band interpolation and Boltzmann transport (28 atoms, 18 bands, 367 irreducible k-points): 9 s on 4 vCPUs (AMD EPYC).", "Together these used 3.0 vCPU-hours."]}}